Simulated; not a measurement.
{"formula": "CaV2O6", "space_group": "C2/m", "property": "dielectric response", "method": {"name": "r²SCAN perturbation theory, at 0 K", "program": "dft", "known_error": "In our tests against measurements, in r²SCAN, electronic permittivities under 5, in transition metals' compounds, were typically 10% off (4 crystals), and static ones under 20 were 4% off (85, mostly measured at room temperature)."}, "notes": ["The indices and the reflectance, at normal incidence, hold well below the gap and above the vibrations, and the polarisability is by Clausius and Mossotti's relation. A single permittivity is a mean over directions, and the single index and the reflectance follow from the mean electronic permittivity. The principal indices are listed lowest first, and the birefringence is their spread.", "Tensors have x along a and y in the plane of a and b, and a Born tensor is that of the atom at its site's listed position, with a row for each direction of the field. An element's sites are numbered in the structure's order.", "The listed frequencies are harmonic, at Γ and transverse, with each degenerate set given once. Stability away from Γ wasn't calculated.", "The remaining notes are on the crystal's structure and ground state.", "A crystal with this formula and space group has been made, but this one began from another, predicted structure, and needn't have the same arrangement of atoms.", "In our tests on thirteen oxides of pentavalent V, the gap in r²SCAN was from 13% narrower than the measured one to 30% wider, and more often wider."], "caution": "Some of these results are doubtful; see the notes after them.", "values": {"static_permittivity": 11.3, "electronic_permittivity": 3.74, "ionic_permittivity": 7.52, "refractive_index": 1.94, "principal_refractive_indices": [1.825, 1.897, 2.074], "birefringence": 0.249, "reflectance_below_the_gap": 0.102, "electronic_polarisability_Å3_per_formula_unit": 14.5, "static_permittivity_tensor": [[7.52, 0, 0.46], [0, 17.5, 0], [0.46, 0, 8.81]], "electronic_permittivity_tensor": [[3.33, 0, 0], [0, 4.3, 0], [0, 0, 3.6]], "born_charges_e": [{"site": "Ca", "mean": 2.91, "tensor": [[3.14, 0, -0.56], [0, 2.43, 0], [0.53, 0, 3.16]]}, {"site": "V", "mean": 4.25, "tensor": [[3.32, 0, 0.36], [0, 5.83, 0], [-0.05, 0, 3.61]]}, {"site": "O1", "mean": -1.46, "tensor": [[-2.67, 0, 0.79], [0, -0.79, 0], [0.79, 0, -0.93]]}, {"site": "O2", "mean": -2.34, "tensor": [[-0.55, 0, 0.26], [0, -4.73, 0], [0.45, 0, -1.75]]}, {"site": "O3", "mean": -1.9, "tensor": [[-1.67, 0, -1.13], [0, -1.53, 0], [-1.45, 0, -2.51]]}], "infrared_active_frequencies_cm-1": [124, 158, 202, 246, 251, 340, 361, 392, 487, 604, 840, 960], "permittivity_that_each_adds": [0.48, 0.12, 1.17, 1.05, 0.65, 1.92, 0.1, 0.0, 1.31, 0.19, 0.33, 0.2], "other_optical_frequencies_cm-1": [113, 157, 162, 246, 253, 318, 339, 438, 553, 729, 894, 1001], "highest_polar_longitudinal_frequency_cm-1": 1051}, "measured": ["Measured: highest zone-centre phonon 958 cm⁻¹ (powder, Raman spectroscopy).", "Measured: static permittivity 10.2 (ceramic, microwave frequency).", "Measured: static permittivity 10.2 (monoclinic, ceramic, microwave frequency, 95.5% dense)."], "structure": {"cell": {"a": 10.111, "b": 3.636, "c": 7.131, "beta": 103.51}, "sites": [["Ca", "2a", 0, 0, 0], ["V", "4i", 0.2362, 0, 0.6712], ["O", "4i", 0.0901, 0, 0.7282], ["O", "4i", 0.246, 0, 0.3964], ["O", "4i", 0.36, 0, 0.874]], "relaxed_in": "r²SCAN", "starting_structure": "a calculated one from the Alexandria database"}, "ground_state": {"method": "r²SCAN", "program": "dft", "energy_above_hull_meV_per_atom": 0, "magnetic_order": "none"}, "notes_on_the_results": {"notes": ["The k-mesh may be coarse for the vibrations. It wasn't refined further, since a small error in their forces would change the static permittivity by under 4%.", "Of the 7.52 that the ions add to the mean permittivity, 1.92 comes from the vibration at 340 cm⁻¹ (kinetic energy 73% O and 21% Ca), 1.31 from that at 487 cm⁻¹ (91% O) and 1.17 from that at 202 cm⁻¹ (78% Ca and 17% O). The lowest vibration that adds 0.1 or more is at 124 cm⁻¹ (81% O and 16% Ca), and adds 0.48. The polar vibrations' mean frequency, weighted by what each adds and taken over inverse squares, is 254 cm⁻¹.", "The lowest optical vibration's kinetic energy is 64% O and 36% V, and the highest one's 79% O and 21% V.", "The structure's symmetry forbids piezoelectricity."]}, "run_times": {"this_property": ["r²SCAN DFPT Γ-point phonons, permittivity and Born charges with their ground state (9 atoms, 100 k-points, further k-points of its own for the field's response): 17 s on 16 vCPUs (AMD EPYC)."]}}